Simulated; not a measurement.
{"formula": "Na2GeS3", "space_group": "P2_1/c", "property": "Seebeck coefficient against doping and temperature", "of": {"carriers": "electrons"}, "method": {"name": "Boltzmann equation at a constant relaxation time, on r²SCAN's bands with spin–orbit coupling", "program": "The DFT code and BoltzTraP2 26.3.1", "known_error": "In our only tests with gaps over 1 eV in r²SCAN, on three oxides and TiCoSb, whose gaps reach 2.2 eV, it fell short of all 14 measured coefficients, typically by a third. Our checks add no k-points between the lines that a note describes, so a value can occasionally be off by several times what they show, above all where many bands cross near an edge, as in a supercell."}, "notes": ["Each mass is that of one parabolic band with as many electrons and the same conductivity or Seebeck coefficient.", "The values without an axis are for grains of all orientations side by side. In so low a symmetry the axes are the conductivity's principal ones, which are found anew at each doping and temperature.", "While one sign of carrier conducts, the coefficient depends on how the relaxation time changes with energy, and not on its length. The second set of values has scattering in proportion to the density of states, which in doped crystals missed measurements by more, nearly always falling short, and sometimes had the wrong sign.", "The highest power factor is sought among the dopings of 10¹⁷ to 10²¹ per cm³ that give the coefficient the carriers' own sign, and leave the Fermi level within 0.5 eV of the gap.", "Doping only moves the Fermi level in the static crystal's bands, which is crude at 10²¹ per cm³. Phonon drag and polarons are left out, and whether the crystal can be so doped or so heated isn't calculated.", "The remaining notes are on the crystal's structure and ground state.", "The gap in r²SCAN is typically 20 to 30% too narrow, by our tests."], "caution": "The crystal's structure or ground state is in some doubt; see the notes after the results.", "structure": {"cell": {"a": 6.878, "b": 15.345, "c": 5.821, "beta": 113.61}, "sites": [["Na", "4e", 0.0499, 0.1671, 0.0155], ["Na", "4e", 0.2804, 0.5312, 0.1645], ["Ge", "4e", 0.4503, 0.1708, 0.6468], ["S", "4e", 0.115, 0.1435, 0.5485], ["S", "4e", 0.326, 0.5671, 0.6717], ["S", "4e", 0.4805, 0.6925, 0.1996]], "relaxed_in": "r²SCAN", "starting_structure": "a calculated one from the Materials Project"}, "values": {"net_doping_per_cm3": [1e+18, 1e+19, 1e+20, 1e+21], "seebeck_coefficient_microvolt_per_K": {"300 K": [-452, -270, -163, -76], "600 K": [-653, -457, -273, -115], "900 K": [-721, -523, -328, -142]}, "seebeck_coefficient_with_scattering_by_density_of_states_microvolt_per_K": {"300 K": [-357, -167, -11, 30], "600 K": [-510, -313, -124, 21], "900 K": [-595, -397, -202, -25]}, "seebeck_coefficient_by_axis_microvolt_per_K": {"best conducting": {"300 K": [-447, -264, -174, null], "600 K": [-661, -465, -280, null], "900 K": [null, null, null, null]}, "second": {"300 K": [-462, -280, -156, -79], "600 K": [-648, -451, -269, -111], "900 K": [-715, -517, -322, -135]}, "third": {"300 K": [-447, -265, -158, -72], "600 K": [-648, -452, -269, -116], "900 K": [-723, -525, -330, -149]}}, "conductivity_over_relaxation_time_1e18_per_ohm_m_s": {"300 K": [0.043, 0.4, 2.8, 14], "600 K": [0.018, 0.17, 1.6, 10], "900 K": [0.011, 0.1, 1.0, 7.7]}, "conductivity_over_relaxation_time_by_axis_1e18_per_ohm_m_s": {"best conducting": {"300 K": [0.046, 0.43, 3.1, 17], "600 K": [0.02, 0.2, 1.8, null], "900 K": [null, null, null, null]}, "second": {"300 K": [0.045, 0.43, 2.9, 14], "600 K": [0.018, 0.18, 1.6, 10], "900 K": [0.011, 0.1, 1.0, 7.5]}, "third": {"300 K": [0.037, 0.34, 2.3, 11], "600 K": [0.015, 0.14, 1.3, 8.2], "900 K": [0.0086, 0.085, 0.82, 6.2]}}, "fermi_level_above_the_conduction_band_bottom_eV": {"300 K": [-0.06, 0.0, 0.08, 0.17], "600 K": [-0.24, -0.12, 0.0, 0.14], "900 K": [-0.46, -0.28, -0.1, 0.1]}, "conductivity_mass_in_electron_masses": {"300 K": [0.66, 0.7, 1.0, 2.0], "600 K": [1.6, 1.6, 1.8, 2.7], "900 K": [2.7, 2.7, 2.8, 3.7]}, "seebeck_mass_in_electron_masses": {"300 K": [0.73, 0.8, 1.5, 2.6], "600 K": [1.7, 1.7, 1.9, 2.1], "900 K": [1.9, 1.9, 2.0, 1.9]}, "highest_power_factor_over_relaxation_time_1e10_W_per_m_K2_s": {"300 K": 11, "600 K": 16, "900 K": 17}, "doping_at_that_power_factor_per_cm3": {"300 K": 4e+20, "600 K": 5e+20, "900 K": 6e+20}, "seebeck_coefficient_at_that_power_factor_microvolt_per_K": {"300 K": -120, "600 K": -168, "900 K": -188}, "gap_of_these_bands_eV": 3.05}, "ground_state": {"method": "r²SCAN", "program": "dft", "energy_above_hull_meV_per_atom": 0, "magnetic_order": "none"}, "notes_on_the_results": {"notes": ["The bands have a gap of 3.05 eV, against a gap of 3.05 eV without spin–orbit coupling.", "The sums count the calculated bands' states within 1.2 eV of the band edges, with BoltzTraP2's limit on the Fermi function's argument (fd._FD_XMAX) set to 60. For the second set, our script finds the mean squared velocity at each energy in bins of 0.005 meV, on up to eight randomly shifted k-meshes.", "BoltzTraP2 interpolated the bands from 423 k-points that symmetry leaves distinct, and misses further points near the edges by about 3 meV. The crystal's lattice planes lie up to 15.3 Å apart, so each k-point near a band edge was put on a line of 16 across the zone, at right angles to those planes. As a check, the sums were repeated with lines of half as many, and with a Fourier series that is smoother from one line to the next, each time with other random shifts. That changes the given tables of Seebeck coefficients and conductivities by 5% or less, with a coefficient's size taken as at least 86 μV/K and at most 500. Any that it changes by over 5%, or doesn't give, is null, as is an axis's coefficient wherever its conductivity is. So is any mass or power factor that rests on one, or itself changes by over 10%, or whose best doping isn't settled.", "The remaining notes are on the crystal's structure and ground state.", "Learned potentials relaxed some other structures of this formula and put them higher, and DFT didn't calculate them, so one may still be lower."]}, "run_times": {"this_property": ["r²SCAN+SOC single point with band energies, 3 runs (24 atoms, 20 k-points): from 39 s (bands at 33 k-points) to 73 s (bands at 77 k-points) on 16 vCPUs (Intel Xeon), summing to 2.7 min.", "r²SCAN+SOC single point with band energies, 2 runs (24 atoms, 20 k-points, bands at 165 k-points): 3.5 to 12 min each on 16 vCPUs (Intel Xeon).", "BoltzTraP2, band interpolation and Boltzmann transport, 3 runs (24 atoms, 20 bands): from 17 s (230 irreducible k-points) to 31 s (423 irreducible k-points) on 4 vCPUs (AMD EPYC), summing to 78 s.", "Together these used 4.8 vCPU-hours."]}}